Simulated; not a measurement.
{"formula": "YCrOSe2", "space_group": "C2/m", "property": "electric field gradients and quadrupole couplings", "method": {"name": "r²SCAN", "program": "dft", "known_error": "In our tests on 74 crystals, none a known magnet or with a U, 83 quadrupole couplings lay typically 10% from the measured ones, but small ones can be far off, and in four salts with nearly degenerate d orbitals Fe's Mössbauer splittings were mostly 1.6 to 3 times too large."}, "notes": ["The gradients are for atoms at rest. Vzz is the tensor's principal value of largest size. A coupling is the size of eQVzz/h, for the isotope's tabulated quadrupole moment Q (Stone, IAEA, INDC(NDS)-0833, 2021). A site's number counts its element's sites in the structure's order.", "The gradients are those of the magnetic state, whose order, uneven filling of the orbitals or slight distortion can give a site a gradient or an asymmetry that the structure's symmetry forbids. Where it makes a site's atoms differ, the largest is given. An NQR line leaves out the hyperfine field of that order, which would split it.", "The remaining notes are on the crystal's structure and ground state.", "r²SCAN can give a metal moments that are too large, or that the real one lacks, and can choose the wrong order."], "caution": "The crystal's structure or ground state is in some doubt; see the notes after the results.", "structure": {"cell": {"a": 11.593, "b": 3.737, "c": 8.13, "beta": 91.82}, "sites": [["Y", "4i", 0.2283, 0, 0.3114], ["Cr", "2a", 0, 0, 0], ["Cr", "2d", 0, 0.5, 0.5], ["O", "4i", 0.3329, 0, 0.5584], ["Se", "4i", 0.0525, 0, 0.7018], ["Se", "4i", 0.3564, 0, 0.9637]], "relaxed_in": "r²SCAN", "starting_structure": "a calculated one, made by putting other elements into a structure from the Materials Project or the Crystallography Open Database and relaxing it with the learned potential PET-OMat"}, "values": {"sites": {"Y": {"Vzz_1e21_V_per_m2": 9.53, "asymmetry": 0.18}, "Cr1": {"Vzz_1e21_V_per_m2": 3.11, "asymmetry": 0.27, "isotope": "53Cr", "quadrupole_coupling_size_MHz": 11.3, "highest_NQR_line_MHz": 5.71}, "Cr2": {"Vzz_1e21_V_per_m2": -4.74, "asymmetry": 0.15, "isotope": "53Cr", "quadrupole_coupling_size_MHz": 17.2, "highest_NQR_line_MHz": 8.63}, "O": {"Vzz_1e21_V_per_m2": 3.44, "asymmetry": 0.07, "Vzz_axis": "towards a neighbouring Cr", "isotope": "17O", "quadrupole_coupling_size_MHz": 2.13, "highest_NQR_line_MHz": 0.638}, "Se1": {"Vzz_1e21_V_per_m2": -5.79, "asymmetry": 0.32}, "Se2": {"Vzz_1e21_V_per_m2": -7.49, "asymmetry": 0.62}}}, "ground_state": {"method": "r²SCAN", "program": "dft", "energy_above_hull_meV_per_atom": 36, "magnetic_order": "antiferromagnetic", "kind_of_order_is_decided_in_this_method": false}, "notes_on_the_results": {"notes": ["By Löwdin's projections, O's p orbital along the axis of Vzz holds 1.63 electrons, and the two across it 1.70 each on average. These counts move charge from anions to cations, so they compare only between sites with like neighbours, and to about 0.03 electron. In our tests an imbalance of under 0.2 electron followed the gradient poorly.", "At Y, Cr1, Cr2, Se1 and Se2, a coarser mesh of k-points may change the gradient by up to a quarter, or by 0.04 × 10²¹ V/m² where it is small.", "The remaining notes are on the crystal's structure and ground state.", "The magnetic order is undecided, since the lowest states are too close to rank with confidence.", "The ground state's bands, in r²SCAN, touch or overlap only slightly, and that functional can close a real gap."]}, "run_times": {"this_property": ["r²SCAN single point with electric field gradients, 2 runs (20 atoms, spin-polarised): 36 s (252 k-points) and 63 s (528 k-points) on 16 vCPUs (AMD EPYC).", "r²SCAN single point (20 atoms, 270 k-points, spin-polarised): 55 s on 16 vCPUs (AMD EPYC).", "Together these used 41 vCPU-minutes."]}}